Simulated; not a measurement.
{"formula": "SrPdPtP", "space_group": "Imm2", "property": "electric field gradients and quadrupole couplings", "method": {"name": "r²SCAN", "program": "dft", "known_error": "In our tests on 74 crystals, 83 quadrupole couplings of various elements lay typically 10% from the measured ones, and within 25% four times in five, though small ones can be far off."}, "notes": ["The gradients are for atoms at rest. Vzz is the tensor's principal value of largest size. A coupling is the size of eQVzz/h, for the isotope's tabulated quadrupole moment Q (Stone, IAEA, INDC(NDS)-0833, 2021).", "Spin–orbit coupling is left out, which can move the gradients at and beside Pt. In our tests it moved some heavy elements' by next to nothing, and Bi's in Bi₂Se₃ by over half."], "caution": "Some of these results are doubtful; see the notes after them.", "structure": {"cell": {"a": 4.148, "b": 4.303, "c": 9.42}, "sites": [["Sr", "2a", 0, 0, 0], ["Pd", "2a", 0, 0, 0.3488], ["Pt", "2a", 0, 0, 0.6446], ["P", "2b", 0, 0.5, 0.2475]], "relaxed_in": "r²SCAN", "starting_structure": "a calculated one from the Alexandria database"}, "values": {"sites": {"Sr": {"Vzz_1e21_V_per_m2": 0.78, "asymmetry": 0.11, "Vzz_axis": "along a", "isotope": "87Sr", "quadrupole_coupling_size_MHz": 5.74, "highest_NQR_line_MHz": 0.955}, "Pd": {"Vzz_1e21_V_per_m2": null}, "Pt": {"Vzz_1e21_V_per_m2": null}, "P": {"Vzz_1e21_V_per_m2": -1.32, "asymmetry": 0.88}}}, "ground_state": {"method": "r²SCAN", "program": "dft", "energy_above_hull_meV_per_atom": 102, "magnetic_order": "none"}, "notes_on_the_results": {"notes": ["In 10²¹ V/m², Vzz comes out as +6.02 (asymmetry 0.64) at Pd and −15.7 (asymmetry 0.98) at Pt. That isn't given as a value, since it's what is left of large parts that cancel, on which our codes have disagreed.", "At P, a coarser mesh of k-points may change the gradient by up to a quarter, or by 0.04 × 10²¹ V/m² where it is small.", "Where the asymmetry is near 1, Vzz's sign and axis say little."]}, "run_times": {"this_property": ["r²SCAN single point with electric field gradients, 2 runs (4 atoms): 12 s (4,800 k-points) and 32 s (12,800 k-points) on 16 vCPUs (AMD EPYC)."]}}